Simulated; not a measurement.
{"conductor": "TiSi2 (C49)", "space_group": "Cmcm (63)", "shape": "a free-standing wire along [001]", "atoms_in_the_bare_cut's_repeat": "Ti15Si30", "nominal_diameter_nm_at_r²SCAN's_lattice": 1.51, "series": ["The wires of TiSi2 (C49) along [001]"], "about": "The ballistic conductance counts the channels that are open along the current, with the atoms at rest. It's the most that this perfect periodic structure could pass, with ideal contacts, and isn't a resistivity: a real line conducts far less once it's longer than a mean free path, and roughness can scatter its surface's states most.", "method": "Plane-wave PAW DFT in VASP, in r²SCAN, PBEsol and RPBE, at 450 eV, with the datasets Si and Ti_pv, about 11 Å of vacuum and no dipole correction. The structure is r²SCAN's, and in PBEsol and RPBE it's scaled evenly to that method's own bulk volume, without being relaxed again. The self-consistent run, which gives the work function, has a Gaussian smearing of 0.06 eV, and k-points that span 60 Å or more. In its fixed potential we took the bands and their slopes at 54 k-points in r²SCAN, on a mesh that is 3 times as fine near the Fermi level. Our own script then continued each level linearly across its cell of that mesh, found the chemical potential at 300 K, and averaged the number of open channels over the electrons' energies. The bulk's values are calculated likewise, along the same direction. The nominal diameter and cross-section are those of a cylinder that holds the conductor's atoms at the bulk's mean volume for an atom. The excess energy is at 0 K, over as much of the bulk crystal as its atoms make. 1 fΩ m² is 10⁻¹⁵ Ω m², and one quantum is 77.5 µS.", "structure_found_by": "Of the round cuts of about this diameter through the crystal, we took the one that breaks the fewest bonds for its girth and keeps near the formula, by a count of bonds and not by DFT. It keeps r²SCAN's bulk lattice along its axis, in the shortest repeat. PBEsol relaxed all its atoms, both as cut and from a shaken start with no symmetry. The shaken one ended no lower, to within 12 meV, so r²SCAN then relaxed the other. Longer repeats and other packings weren't searched, so it needn't be the lowest form, and a real wire might reconstruct or break up. r²SCAN's relaxation has 0.1 eV of smearing, and k-points that span 80 Å or more. With those it also tried a start with parallel moments and one with mixed signs. The cell is 0.043 eV lower with moments, so it was relaxed again with them, and the other methods start from those. Each method's final run also started from larger moments, whose state is taken, with no further relaxation, if it's over 3 meV lower. Another magnetic order may be lower still.", "tests": "Our sums gave free electrons' exact conductance within 1% in one, two and three dimensions, but they can miscount at a node or a small gap, usually upwards, unless the mesh there is very fine. Several metals' bulk conductances are within about 1% of those that a second code, our DFT code, gave by another method, and CoSi's and CuAl2's within 3%. A finer mesh moved most tested bulks' by at most about 1%. In six wires, of Cu, Ru, Mo, NiAl, CoSi and NbAs, a cutoff of 600 eV, 5 Å more vacuum or denser k-points in the self-consistent run moved r²SCAN's conductance by at most 1.3%, its excess energy by 0.2% and its work function by 0.09 eV (2%). Two other settings matter more. ", "lab_check": "The conductance hasn't been checked against measurements. The work functions missed our check, on 24 clean faces of ten elements, in films of 1.5 nm or more, against Derry, Kern and Worth's recommended values (as arXiv:1902.07811 quotes them). On average r²SCAN's were 0.28 eV (5.9%) off, PBEsol's 0.20 eV (4.2%) and RPBE's 0.41 eV (8.7%), mostly too low, where our mark was 5%. Their changes between faces were 38 to 43% off, against a mark of 35%, though about 89% had the right sign.", "doubts": ["Some of these results are doubtful; see the notes after them."], "results": {"r²SCAN": {"ballistic_conductance_along": {"[001]": {"in_quanta_of_2e2_over_h": 5.2, "per_area_of_the_cross_section_per_fOhm_m2": 0.225, "the_bulk's_per_fOhm_m2": 0.375, "over_the_bulk's": 0.601, "quanta_with_the_chemical_potential_shifted_by_eV": {"-0.2": 7.34, "-0.1": 7.22, "+0.1": 6.59, "+0.2": 9.05}, "percent_in_the_up_spin": 50, "conductivity_over_the_bulk's_if_all_states_had_one_lifetime": 0.329}}, "density_of_states_at_the_chemical_potential_per_eV_and_atom_of_the_conductor": 0.292, "the_bulk's_density_of_states": 0.249, "work_function_eV": 4.38, "excess_energy_eV_per_atom": 0.446, "excess_energy_per_nominal_surface_J_m2": 1.9, "moments_in_the_atoms'_spheres_muB": {"least": -0.06, "most": 0.38, "sum": 0.81}}, "PBEsol": {"lengths_scaled_by": 0.994, "ballistic_conductance_along": {"[001]": {"in_quanta_of_2e2_over_h": 5.86, "per_area_of_the_cross_section_per_fOhm_m2": 0.257, "the_bulk's_per_fOhm_m2": 0.383, "over_the_bulk's": 0.67, "quanta_with_the_chemical_potential_shifted_by_eV": {"-0.2": 6.63, "-0.1": 6.75, "+0.1": 7.25, "+0.2": 9.77}, "percent_in_the_up_spin": 50, "conductivity_over_the_bulk's_if_all_states_had_one_lifetime": 0.308}}, "density_of_states_at_the_chemical_potential_per_eV_and_atom_of_the_conductor": 0.495, "the_bulk's_density_of_states": 0.263, "work_function_eV": 4.35, "excess_energy_eV_per_atom": 0.488, "excess_energy_per_nominal_surface_J_m2": 2.1, "moments_in_the_atoms'_spheres_muB": {"least": -0.01, "most": 0.23, "sum": 0.7}}, "RPBE": {"lengths_scaled_by": 1.0098, "ballistic_conductance_along": {"[001]": {"in_quanta_of_2e2_over_h": 5.65, "per_area_of_the_cross_section_per_fOhm_m2": 0.24, "the_bulk's_per_fOhm_m2": 0.366, "over_the_bulk's": 0.656, "quanta_with_the_chemical_potential_shifted_by_eV": {"-0.2": 7.06, "-0.1": 7.06, "+0.1": 7.23, "+0.2": 9.67}, "percent_in_the_up_spin": 51, "conductivity_over_the_bulk's_if_all_states_had_one_lifetime": 0.32}}, "density_of_states_at_the_chemical_potential_per_eV_and_atom_of_the_conductor": 0.425, "the_bulk's_density_of_states": 0.27, "work_function_eV": 4.21, "excess_energy_eV_per_atom": 0.387, "excess_energy_per_nominal_surface_J_m2": 1.62, "moments_in_the_atoms'_spheres_muB": {"least": -0.02, "most": 0.28, "sum": 0.72}}}, "agreement_on_the_conductance_per_area": {"[001]": {"range_across_methods_as_percent_of_their_mean": 13, "it_is": "below the bulk's in every method"}}, "inside_the_wire": {"about": "In r²SCAN. The shares of the conductance along [001] weigh each state by its projections on the atoms' spheres, which favour d orbitals.", "a_bond_joins_atoms_of_the_ideal_cut_within_A": 3.1, "percent_of_the_bulk's_bonds_lost": 16, "mean_change_in_a_bond's_length_percent": -0.4, "widest_distance_across_between_nuclei_A": 14.4, "percent_of_atoms_that_lost_a_bond": 53, "percent_of_the_conductance_on_those": 72}, "structure_in_r²SCAN": {"repeat_A": [[3.5662, 0.0, 0.0]], "currents'_directions": {"[001]": [1.0, 0.0, 0.0]}, "atoms_A": [["Si", 2.675, 6.575, 11.087], ["Si", 0.891, 6.575, 12.644], ["Ti", 0.892, 8.336, 10.527], ["Ti", 0.892, 4.815, 10.527], ["Si", 0.892, 6.575, 8.497], ["Ti", 2.675, 8.318, 13.225], ["Ti", 2.675, 4.832, 13.225], ["Si", 2.675, 8.337, 8.567], ["Si", 2.675, 4.813, 8.567], ["Si", 2.675, 10.109, 11.077], ["Si", 2.675, 3.041, 11.077], ["Si", 0.892, 10.077, 12.691], ["Si", 0.892, 3.073, 12.691], ["Si", 2.675, 6.575, 15.219], ["Si", 0.892, 10.201, 8.553], ["Si", 0.892, 2.949, 8.553], ["Ti", 2.675, 6.575, 6.524], ["Si", 0.892, 8.326, 15.187], ["Si", 0.892, 4.824, 15.187], ["Ti", 0.892, 11.865, 10.606], ["Ti", 0.892, 1.285, 10.606], ["Si", 0.892, 8.397, 5.823], ["Si", 0.892, 4.753, 5.823], ["Si", 2.675, 10.129, 15.272], ["Si", 2.675, 3.021, 15.272], ["Ti", 2.675, 9.993, 6.664], ["Ti", 2.675, 3.157, 6.664], ["Ti", 2.675, 11.776, 13.256], ["Ti", 2.675, 1.374, 13.256], ["Si", 2.675, 11.855, 8.505], ["Si", 2.675, 1.295, 8.505], ["Ti", 0.892, 6.575, 17.175], ["Si", 0.892, 11.793, 15.315], ["Si", 0.892, 1.357, 15.315], ["Si", 2.675, 8.466, 4.319], ["Si", 2.675, 4.684, 4.319], ["Si", 2.675, 8.325, 17.754], ["Si", 2.675, 4.825, 17.754], ["Si", 2.675, 13.724, 11.351], ["Si", 2.675, -0.574, 11.351], ["Ti", 0.892, 9.928, 17.177], ["Ti", 0.892, 3.222, 17.177], ["Si", 0.892, 13.779, 12.785], ["Si", 0.892, -0.629, 12.785], ["Ti", 0.892, 6.575, 4.018]], "their_moments_muB": [0.0, 0.0, -0.01, -0.01, 0.0, 0.01, 0.01, 0.0, 0.0, 0.0, 0.0, 0.0, 0.0, 0.0, 0.0, 0.0, -0.01, 0.0, 0.0, 0.02, 0.02, 0.0, 0.0, 0.0, 0.0, -0.01, -0.01, 0.05, 0.05, 0.0, 0.0, -0.06, 0.0, 0.0, 0.0, 0.0, 0.01, 0.01, 0.0, 0.0, 0.37, 0.37, 0.0, 0.0, -0.02]}, "notes_on_the_results": {"doubts": ["It has moments in r²SCAN, unlike the bulk in these runs. r²SCAN tends to overestimate a metal's moments, so they may be too large or spurious."]}, "run_times": ["r²SCAN relaxation of a bulk crystal, in VASP, 2 runs (6 atoms): 96 to 441 s each on 16 vCPUs (AMD EPYC, Intel Xeon).", "r²SCAN bands of a bulk crystal, in VASP (6 atoms): 3,177 s on 32 vCPUs (Intel Xeon).", "PBEsol relaxation of a bulk crystal, in VASP, 2 runs (6 atoms): 54 to 194 s each on 16 vCPUs (AMD EPYC, Intel Xeon).", "PBEsol bands of a bulk crystal, in VASP (6 atoms): 1,319 s on 32 vCPUs (Intel Xeon).", "RPBE relaxation of a bulk crystal, in VASP, 2 runs (6 atoms): 70 to 260 s each on 16 vCPUs (AMD EPYC, Intel Xeon).", "RPBE bands of a bulk crystal, in VASP (6 atoms): 2,417 s on 32 vCPUs (AMD EPYC).", "PBEsol relaxation of a wire, in VASP, 2 runs (45 atoms): 2,603 to 2,702 s each on 32 vCPUs (AMD EPYC).", "r²SCAN relaxation of a wire, in VASP, 2 runs (45 atoms): 7,400 to 8,659 s each on 32 vCPUs (AMD EPYC).", "r²SCAN single point of a wire, in VASP, 3 runs (45 atoms): 1,492 to 5,570 s each on 32 vCPUs (AMD EPYC).", "r²SCAN bands of a wire, in VASP (45 atoms): 7,699 s on 32 vCPUs (AMD EPYC).", "r²SCAN single point of a bulk crystal, in VASP (6 atoms): 249 s on 16 vCPUs (AMD EPYC).", "PBEsol bands of a wire, in VASP (45 atoms): 5,407 s on 32 vCPUs (Intel Xeon).", "PBEsol single point of a wire, in VASP (45 atoms): 1,033 s on 32 vCPUs (AMD EPYC).", "PBEsol single point of a bulk crystal, in VASP (6 atoms): 103 s on 16 vCPUs (AMD EPYC).", "RPBE bands of a wire, in VASP (45 atoms): 4,432 s on 32 vCPUs (Intel Xeon).", "RPBE single point of a wire, in VASP (45 atoms): 1,409 s on 32 vCPUs (AMD EPYC).", "RPBE single point of a bulk crystal, in VASP (6 atoms): 110 s on 16 vCPUs (Intel Xeon)."]}